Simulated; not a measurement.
{"material": "amorphous SiO₂/largely crystalline HfO₂ with an oxide layer of 50% Dy and 50% Po", "family": "dipole layers between amorphous silica and largely crystalline hafnia", "design": {"dopant": "Dy", "codopant": "Po", "share": 50}, "added_cations_1e14_per_cm2": {"Dy": 3.63, "Po": 3.63}, "method": "Learned potentials made this structure. NEP89 quenched the two films, and PET-MAD relaxed them, and then, with every mass set to 25 u, melted the middle of the stack at 5000 K, held it at 3200 K for 4.5 ps, cooled it to 1400 K in 9 ps and then to 100 K, and relaxed it. r²SCAN in our DFT code at 500 eV (PAW, Γ point, dipole correction) then relaxed it for up to 12 steps, towards 0.12 eV/Å. Atoms tagged 0 stayed where the potentials put them, and those tagged 2 moved as one body. The undoped stacks' and crystalline oxides' values were calculated beforehand in our DFT code, with the same PAW files. A threshold shift is the vacuum step of a blank, which is the same stack with a layer of HfO₂, less this stack's. The learned potential is poor for open 4f shells, so it melted Y in place of Dy, and only the DFT relaxation tells the two apart. There Dy is trivalent, with its 4f electrons held in the core, so their levels are left out of the gap.", "check_against_measurements": "This method missed its check: for six elements, differences between mean shifts were 0.32 V off, where 0.25 was allowed and predicting no change gives 0.44. That supports a large change's direction, and not its size. The other quantities are unchecked. Measured with Dy alone, in other stacks: about −0.25 V from a 1 nm cap, of which an unknown share reached the interface (Van Elshocht et al., Journal of Vacuum Science and Technology B 27, 209, 2009). No measured shift was compared for Po.", "limits": "There is no silicon channel, gate metal or fixed charge, and the layer was put at the interface by hand. The potentials have no explicit long-range electrostatics. PET-MAD's energies favour large dipoles more than r²SCAN's do, so it probably exaggerates differences between layers. The slab's free faces can set its gap. The melt's height is fixed by an assumed volume for each oxide, which the added thickness mostly repeats.", "note": "This is one small glass. Its step scatters from glass to glass by 0.6 to 1.2 V, depending on the layer, so only the mean of many is a prediction. A state's shares are as our DFT code divides it among the atoms, and another division would give other shares.", "caution": "Some of these results are doubtful; see the notes after them.", "zero_of_the_shifts": "The blank only adds HfO₂ to HfO₂, which should shift nothing, yet its vacuum step lies 0.26 ± 0.05 V from that of the stack with no layer, for an unknown cause. So the zero of these shifts is unsure by about that much, and those from the blank were mostly more negative than the measured ones.", "threshold_shift_of_all_cells_V": {"mean": -0.681, "standard_error": 0.073, "cells": 126, "mean_from_the_stack_with_no_layer": -0.402}, "r2SCAN": {"vacuum_step_hafnia_less_silica_eV": -1.316, "slab_gap_eV": 3.618, "highest_filled_state_shares": {"O": 0.94, "Si": 0.0, "Hf": 0.03, "Po": 0.03, "Dy": 0.01}, "lowest_empty_state_shares": {"O": 0.46, "Si": 0.01, "Hf": 0.05, "Po": 0.44, "Dy": 0.03}, "threshold_shift_V": -0.204, "largest_force_left_eV_per_angstrom": 0.07, "dopants": {"Dy": {"effective_coordination_number": 5.09, "oxygen_bond_angstrom": 2.225, "share_of_its_oxygens_on_Si": 0.06, "share_of_its_oxygens_on_Hf": 0.71}, "Po": {"effective_coordination_number": 3.57, "oxygen_bond_angstrom": 2.06, "share_of_its_oxygens_on_Si": 0.14, "share_of_its_oxygens_on_Hf": 0.57}}, "Si_O_Si_bridges": 45, "oxygens_on_one_Si": 6, "O_O_bonds": 0}, "structure_from_the_learned_potentials": {"cell_angstrom": [10.5, 10.5, 30.0], "elements": "O Si O Si O O O Si O O Si Si O O Si Si O Si O Si O O O O O O Si O O Si Si O Si O O O O O O O O O Si O Si Si Si Si O O O O O O O O Si Si O O O O Si Si O O Si O O O O Si O O Hf O Hf O O O O O O O Hf Hf O Hf O O O O O O O O O O O Hf O Hf O O O Hf Hf O Hf O Hf O O O O Hf O O O O O Hf Hf Hf O Hf O Hf O O O O O Hf Hf O Hf Hf Hf O Hf O Hf O Po Po O O O O O O Dy Dy Po O Dy O O Po Dy O O O O O", "tags": "1001101011100111000101100011100111001000000110010111100010001011001111101211211111111112221221112222222121112221222121212221111122212112222111221111111111111111111111", "positions_angstrom": [[5.966, 1.434, 12.771], [8.084, 5.656, 6.918], [2.458, 1.23, 8.114], [9.99, 5.004, 14.014], [4.081, 6.174, 10.26], [4.621, 7.228, 5.823], [2.454, 3.322, 10.114], [8.967, 0.831, 7.502], [3.968, 7.38, 12.559], [5.892, 8.241, 10.909], [2.918, 3.55, 11.654], [7.81, 8.662, 7.119], [7.625, 8.585, 8.753], [8.335, 6.518, 10.98], [3.116, 6.46, 11.544], [6.648, 9.254, 9.897], [8.011, 5.58, 8.546], [2.859, 3.557, 6.085], [8.404, 7.239, 6.591], [7.775, 5.885, 12.362], [5.014, 1.647, 7.561], [8.871, 6.124, 13.54], [7.44, 7.297, 18.334], [6.356, 9.006, 6.488], [0.539, 3.223, 8.283], [4.599, 8.04, 8.286], [5.158, 1.903, 11.466], [9.439, 4.254, 10.337], [6.359, 6.481, 12.826], [5.016, 5.669, 6.237], [3.93, 6.607, 8.713], [7.443, 10.263, 10.884], [1.231, 7.398, 9.526], [2.65, 5.05, 12.203], [9.648, 1.973, 6.554], [4.716, 5.544, 7.815], [1.42, 0.826, 10.5], [10.43, 6.488, 9.27], [6.643, 5.344, 6.153], [5.637, 10.237, 9.076], [2.336, 6.854, 8.47], [2.965, 3.714, 7.696], [6.07, 1.26, 8.708], [7.624, 4.248, 12.217], [5.52, 7.859, 12.452], [10.417, 3.417, 6.764], [4.815, 8.59, 6.757], [2.397, 0.868, 11.822], [9.85, 0.458, 8.797], [9.925, 9.963, 11.254], [8.465, 0.143, 13.36], [2.186, 2.366, 12.482], [1.774, 7.198, 11.044], [3.967, 4.629, 5.49], [7.546, 1.38, 8.06], [0.984, 8.976, 9.362], [8.664, 0.324, 11.778], [3.644, 0.997, 6.972], [3.87, 9.921, 6.542], [9.304, 4.615, 6.533], [4.531, 3.373, 11.808], [1.226, 3.705, 5.781], [9.078, 5.73, 9.751], [9.009, 3.487, 11.693], [8.76, 9.914, 6.714], [3.258, 1.998, 5.725], [0.301, 10.313, 9.934], [5.902, 8.995, 13.515], [5.985, 2.117, 10.078], [2.176, 10.197, 12.851], [3.868, 6.516, 16.296], [2.073, 2.758, 8.649], [3.324, 2.17, 18.807], [3.297, 9.073, 22.688], [8.431, 3.675, 19.244], [8.47, 7.811, 20.84], [1.545, 7.959, 22.974], [1.259, 5.397, 19.903], [1.532, 7.713, 20.911], [2.98, 10.196, 17.608], [6.63, 10.331, 18.497], [9.319, 5.127, 18.036], [4.993, 2.483, 20.847], [7.253, 2.281, 14.95], [3.319, 0.939, 20.463], [3.14, 6.642, 20.245], [4.946, 10.35, 20.584], [10.296, 0.046, 24.076], [8.544, 4.144, 24.503], [5.043, 4.143, 24.51], [8.023, 0.164, 16.043], [8.547, 1.338, 24.451], [1.548, 9.398, 24.5], [5.064, 7.246, 20.665], [5.275, 2.919, 17.078], [3.616, 4.834, 19.429], [10.295, 9.073, 22.687], [8.544, 9.395, 24.502], [5.045, 6.586, 24.453], [3.297, 5.293, 24.079], [10.292, 1.296, 22.492], [3.297, 0.042, 24.079], [1.542, 6.587, 24.445], [8.549, 10.481, 20.401], [1.541, 1.339, 24.449], [10.301, 1.171, 20.306], [10.238, 6.63, 20.369], [10.1, 3.835, 12.862], [6.796, 0.044, 24.079], [3.298, 3.824, 22.688], [8.544, 2.708, 22.977], [0.652, 8.86, 16.603], [6.791, 3.824, 22.689], [3.297, 1.296, 22.497], [5.046, 9.394, 24.506], [1.729, 3.635, 19.108], [6.79, 6.547, 22.497], [2.919, 7.78, 18.564], [6.793, 9.075, 22.687], [1.653, 2.445, 20.858], [10.295, 6.546, 22.492], [8.544, 7.959, 22.976], [6.794, 5.292, 24.081], [1.305, 9.281, 18.45], [6.539, 4.814, 19.306], [6.632, 1.285, 17.15], [0.818, 5.737, 14.425], [6.588, 0.23, 14.21], [1.548, 4.145, 24.502], [3.297, 6.547, 22.495], [5.049, 1.337, 24.455], [6.781, 2.277, 19.053], [8.547, 6.584, 24.446], [5.045, 3.488, 19.056], [6.968, 6.544, 20.286], [10.296, 3.822, 22.687], [5.045, 7.956, 22.978], [1.547, 2.708, 22.975], [10.296, 5.293, 24.076], [10.304, 7.905, 18.855], [6.695, 0.803, 20.448], [3.717, 3.517, 14.961], [5.044, 2.706, 22.979], [6.794, 1.298, 22.495], [1.203, 9.562, 14.711], [8.394, 6.271, 16.721], [10.352, 2.859, 19.119], [3.089, 8.886, 15.139], [9.308, 4.26, 15.316], [1.352, 0.939, 15.419], [6.725, 5.353, 16.229], [8.685, 5.269, 20.535], [8.581, 9.314, 18.549], [5.774, 3.891, 14.999], [9.229, 2.05, 15.548], [8.866, 1.919, 11.467], [3.183, 1.774, 16.423], [5.271, 0.551, 15.775], [8.57, 2.467, 20.887], [4.109, 8.458, 16.867], [2.448, 5.093, 15.63], [10.306, 0.184, 18.497], [1.607, 10.424, 20.242], [8.398, 2.495, 17.324], [3.923, 0.873, 11.209], [1.897, 3.615, 17.12]]}, "structure_after_r2SCAN": {"cell_angstrom": [10.5, 10.5, 30.0], "elements": "O Si O Si O O O Si O O Si Si O O Si Si O Si O Si O O O O O O Si O O Si Si O Si O O O O O O O O O Si O Si Si Si Si O O O O O O O O Si Si O O O O Si Si O O Si O O O O Si O O Hf O Hf O O O O O O O Hf Hf O Hf O O O O O O O O O O O Hf O Hf O O O Hf Hf O Hf O Hf O O O O Hf O O O O O Hf Hf Hf O Hf O Hf O O O O O Hf Hf O Hf Hf Hf O Hf O Hf O Po Po O O O O O O Dy Dy Po O Dy O O Po Dy O O O O O", "tags": "1001101011100111000101100011100111001000000110010111100010001011001111101211211111111112221221112222222121112221222121212221111122212112222111221111111111111111111111", "positions_angstrom": [[5.93, 1.377, 12.746], [8.084, 5.656, 6.918], [2.458, 1.23, 8.114], [9.953, 4.872, 13.982], [4.07, 6.154, 10.256], [4.621, 7.228, 5.823], [2.458, 3.326, 10.111], [8.967, 0.831, 7.502], [3.96, 7.371, 12.546], [5.872, 8.199, 10.867], [2.912, 3.54, 11.654], [7.81, 8.662, 7.119], [7.625, 8.585, 8.753], [8.365, 6.475, 10.996], [3.107, 6.444, 11.537], [6.632, 9.234, 9.885], [8.011, 5.58, 8.546], [2.859, 3.557, 6.085], [8.404, 7.239, 6.591], [7.747, 5.789, 12.329], [5.014, 1.647, 7.561], [8.789, 5.966, 13.566], [7.356, 7.039, 18.342], [6.356, 9.006, 6.488], [0.539, 3.223, 8.283], [4.599, 8.04, 8.286], [5.137, 1.888, 11.454], [9.465, 4.228, 10.277], [6.326, 6.391, 12.746], [5.016, 5.669, 6.237], [3.93, 6.607, 8.713], [7.423, 10.215, 10.897], [1.23, 7.398, 9.523], [2.649, 5.037, 12.208], [9.648, 1.973, 6.554], [4.716, 5.544, 7.815], [1.384, 0.849, 10.484], [10.43, 6.488, 9.27], [6.643, 5.344, 6.153], [5.637, 10.237, 9.076], [2.336, 6.854, 8.47], [2.965, 3.714, 7.696], [6.07, 1.26, 8.708], [7.602, 4.168, 12.097], [5.528, 7.79, 12.408], [10.417, 3.417, 6.764], [4.815, 8.59, 6.757], [2.368, 0.867, 11.799], [9.85, 0.458, 8.797], [9.919, 9.916, 11.229], [8.495, 0.17, 13.319], [2.162, 2.361, 12.473], [1.766, 7.185, 11.042], [3.967, 4.629, 5.49], [7.546, 1.38, 8.06], [0.984, 8.976, 9.362], [8.667, 0.298, 11.73], [3.644, 0.997, 6.972], [3.87, 9.921, 6.542], [9.304, 4.615, 6.533], [4.521, 3.354, 11.828], [1.226, 3.705, 5.781], [9.089, 5.716, 9.742], [8.998, 3.428, 11.598], [8.76, 9.914, 6.714], [3.258, 1.998, 5.725], [0.295, 10.306, 9.924], [5.977, 8.893, 13.475], [5.977, 2.114, 10.078], [2.117, 10.187, 12.806], [3.628, 6.494, 16.153], [2.073, 2.758, 8.649], [3.317, 1.955, 18.761], [3.283, 8.834, 22.659], [8.432, 3.422, 19.184], [8.457, 7.567, 20.776], [1.531, 7.72, 22.945], [1.262, 5.137, 19.89], [1.501, 7.477, 20.866], [2.998, 10.01, 17.704], [6.688, 10.107, 18.48], [9.267, 4.893, 17.97], [4.992, 2.244, 20.808], [7.272, 2.225, 14.833], [3.296, 0.702, 20.418], [3.136, 6.399, 20.229], [4.931, 10.126, 20.538], [10.281, -0.193, 24.047], [8.53, 3.905, 24.474], [5.029, 3.904, 24.481], [7.974, 0.046, 15.88], [8.533, 1.099, 24.422], [1.533, 9.159, 24.471], [5.056, 6.985, 20.664], [5.3, 2.735, 17.043], [3.614, 4.612, 19.366], [10.28, 8.835, 22.658], [8.53, 9.157, 24.473], [5.03, 6.347, 24.424], [3.282, 5.054, 24.05], [10.278, 1.057, 22.463], [3.283, -0.196, 24.05], [1.528, 6.349, 24.416], [8.504, 10.278, 20.551], [1.527, 1.1, 24.42], [10.281, 0.92, 20.297], [10.249, 6.347, 20.346], [10.055, 3.73, 12.805], [6.781, -0.195, 24.05], [3.283, 3.585, 22.659], [8.529, 2.469, 22.948], [0.948, 8.548, 16.551], [6.777, 3.586, 22.66], [3.283, 1.058, 22.468], [5.031, 9.156, 24.477], [1.723, 3.386, 19.076], [6.776, 6.308, 22.468], [2.958, 7.567, 18.601], [6.778, 8.836, 22.658], [1.65, 2.21, 20.825], [10.28, 6.307, 22.463], [8.53, 7.72, 22.947], [6.779, 5.054, 24.052], [1.288, 8.982, 18.458], [6.529, 4.566, 19.265], [6.678, 1.049, 17.129], [0.781, 5.631, 14.355], [6.596, 0.15, 14.158], [1.534, 3.907, 24.473], [3.282, 6.308, 22.466], [5.034, 1.098, 24.426], [6.781, 2.056, 19.012], [8.532, 6.346, 24.417], [5.033, 3.256, 19.009], [6.938, 6.243, 20.284], [10.282, 3.583, 22.658], [5.031, 7.718, 22.948], [1.532, 2.469, 22.946], [10.282, 5.055, 24.046], [10.295, 7.561, 18.766], [6.654, 0.617, 20.437], [3.654, 3.34, 14.969], [5.03, 2.468, 22.95], [6.779, 1.06, 22.466], [1.323, 9.401, 14.685], [8.344, 6.108, 16.743], [10.35, 2.578, 19.074], [3.28, 9.09, 15.092], [9.375, 4.084, 15.295], [1.301, 0.754, 15.444], [6.698, 5.238, 16.149], [8.682, 5.016, 20.494], [8.523, 8.942, 18.876], [5.723, 3.722, 15.006], [9.198, 1.908, 15.438], [8.864, 1.867, 11.336], [3.179, 1.586, 16.392], [5.294, 0.448, 15.738], [8.558, 2.259, 20.85], [4.057, 8.329, 16.852], [2.35, 4.908, 15.606], [10.214, -0.188, 18.553], [1.584, 10.196, 20.233], [8.414, 2.283, 17.246], [3.887, 0.882, 11.179], [1.863, 3.398, 17.093]]}, "notes_on_the_results": {"known_limit": "Where our DFT code holds a lanthanide's 4f shell in the core, it uses pslibrary's PAW files with an added f projector. That projector was set by agreement with VASP, so a repeat in VASP isn't wholly independent. "}, "run_times": ["melt and quench of 2 cells with the learned potential PET-MAD, 64 runs (166 atoms): 2,064 to 7,037 s each on 4 vCPUs (AMD EPYC, Intel Xeon).", "r²SCAN relaxation in our DFT code, 128 runs (166 atoms): 518 to 2,985 s each on 16 vCPUs (AMD EPYC, Intel Xeon).", "HSE06 single point in our DFT code, 4 runs (166 atoms): 875 to 1,582 s each on 16 vCPUs (AMD EPYC, Intel Xeon)."]}